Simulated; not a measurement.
{"series": "XPS lines: Impurities in place of O at interface 1, in a stack of monoclinic HfO₂(010) between Mo(110) electrodes, by the element", "what_changes": "the element. The atom with the hole differs too, as each member says", "about": "These values are gathered from the members' own records, and the series may have further members that aren't given here. A pair of members is compared in the methods that have both. The methods disagree on it if two put it in opposite orders, each by more than any stated margin, and it's otherwise too close to tell if one is within that margin. Signs are counted likewise. A percentage is null where the mean size is within the margin. Agreement between methods doesn't show that they're right.", "quantities": [{"quantity": "the change that the defect makes in an atom's Hf 4f binding energy, in eV", "methods_and_checks": ["XPS binding energies by ΔSCF in VASP 6.6.1, with plane waves to 420 eV and PAW potentials, in the meta-GGA r²SCAN, the meta-GGA LAK and the GGA PBEsol, each self-consistent. A binding energy is the total energy with one core electron taken from one atom, less the ground state's, with the atoms held. The valence electrons relax about the hole. The hole is spherical and has no spin, and the other core electrons are frozen, so there are no multiplets, spin–orbit splittings, satellites or widths. The structures were relaxed beforehand in our DFT code's r²SCAN. The runs have the one k-point (¼, ¼, 0), 0.2 eV of Gaussian smearing and no spin. The electron goes to the Fermi level, so the cell stays neutral. The hole's periodic images are removed by this study's own model of a Gaussian charge between grounded plates, with the oxide's calculated optical permittivity. The metal's electrons screen the hole, partly on its own atom, whose gain is counted in the bands within about 1 eV of the Fermi level. Holes are made only in the metal and within about 5.5 Å of it, since in so small a cell a further one and its images can pull the oxide's conduction band down to the Fermi level. The defect has the lowest form that a search found near its site, from starts that were built by rule or proposed by learned potentials. It's named as it was built, and its bonds show what it became. Only a few of the added and near atoms have a hole. Most near ones were picked for a bond to an added atom or for the largest change of their potential in our DFT code, so they aren't typical. The Fermi level sets its charge. Its own images are removed by that model too, with the static permittivity and a charge that is fitted to the far atoms' levels. Each binding energy is calculated as a difference from the same line in a gas. A shift uses no measured value. Against measurements, this study's HSE06 values (r²SCAN's at metals) were off on average by 0.32 eV (28.4%) in 55 shifts of atoms at interfaces or defects (with the right sign in 50 of the 51 of 0.3 eV or more), 0.33 eV (12.1%) in 16 shifts between layers (with the right sign in 16 of the 16 of 0.3 eV or more) and 0.42 eV (42% of a typical shift of 1 eV) in 38 lines counted from another element's or from a metal's Fermi level. Our marks are 25% with nine right signs in ten for each of the first two groups, and 0.5 eV for the third. By those, the first misses. Without GeO₂'s values, whose miss led us to change Ge's PAW file, the first group was 0.29 eV (26.6%) off, and the first misses. 49 more measured values have no calculated one. A measured peak's assignment to a bonding is itself often inferred, and some were measured on another shell, as Ga's and Ge's 3d. As a test of the frozen core, HSE06's shifts between gas molecules were set against all-electron ΔSCF in PySCF: Hf 4f was, on average over 3 shifts, 0.29 eV (21%) too large. Each value is one atom's, in one small model, and atoms of one bonding differ by a few tenths of an eV in a glass. The core is frozen but for the hole."], "members": [{"member": "H in place of O (built at O79), 1.8 Å into the monoclinic HfO₂(010) from the electrode's outer plane at interface 1: Hf91, 3.9 Å from the defect's centre, with bonds to six O", "note": "With the defect, H244 lies 2.7 Å from the site of O79, on which it was put. In r²SCAN, LAK and PBEsol the hole on Hf91 with the defect takes much of an electron from the metal, so its line is a well-screened state's, up to about 1 eV under the poorly screened one. In r²SCAN, LAK and PBEsol the hole on Hf91 in the clean stack takes much of an electron from the metal, so its line is a well-screened state's, up to about 1 eV under the poorly screened one.", "r²SCAN": -0.45, "LAK": -0.49, "PBEsol": -0.36}, {"member": "N in place of O (built at O79), 1.4 Å outside the electrode's outer plane at interface 1: Hf91, bonded to the added N, with bonds to six O and one N", "note": "In r²SCAN, LAK and PBEsol the hole on Hf91 with the defect takes much of an electron from the metal, so its line is a well-screened state's, up to about 1 eV under the poorly screened one. In r²SCAN, LAK and PBEsol the hole on Hf91 in the clean stack takes much of an electron from the metal, so its line is a well-screened state's, up to about 1 eV under the poorly screened one.", "r²SCAN": -0.27, "LAK": -0.29, "PBEsol": -0.23}], "agreement": {"margin": 0.1, "all methods": {"on_each_member's_sign": {"agree": 2, "disagree": 0}, "on_each_pair's_order": {"agree": 1, "disagree": 0}}, "LAK against r²SCAN": {"on_each_member's_sign": {"agree": 2, "disagree": 0}, "on_each_pair's_order": {"agree": 1, "disagree": 0}, "mean_difference": -0.03, "mean_absolute_difference_as_percent_of_the_mean_size": 8.3, "mean_absolute_difference_in_changes_between_members_as_percent_of_their_mean_size": 11.1}, "PBEsol against r²SCAN": {"on_each_member's_sign": {"agree": 2, "disagree": 0}, "on_each_pair's_order": {"agree": 1, "disagree": 0}, "mean_difference": 0.065, "mean_absolute_difference_as_percent_of_the_mean_size": 18.1, "mean_absolute_difference_in_changes_between_members_as_percent_of_their_mean_size": 27.8}}}, {"quantity": "the change that the defect makes in an atom's Mo 3d binding energy, in eV", "methods_and_checks": ["XPS binding energies by ΔSCF in VASP 6.6.1, with plane waves to 420 eV and PAW potentials, in the meta-GGA r²SCAN, the meta-GGA LAK and the GGA PBEsol, each self-consistent. A binding energy is the total energy with one core electron taken from one atom, less the ground state's, with the atoms held. The valence electrons relax about the hole. The hole is spherical and has no spin, and the other core electrons are frozen, so there are no multiplets, spin–orbit splittings, satellites or widths. The structures were relaxed beforehand in our DFT code's r²SCAN. The runs have the one k-point (¼, ¼, 0), 0.2 eV of Gaussian smearing and no spin. The electron goes to the Fermi level, so the cell stays neutral. The hole's periodic images are removed by this study's own model of a Gaussian charge between grounded plates, with the oxide's calculated optical permittivity. The metal's electrons screen the hole, partly on its own atom, whose gain is counted in the bands within about 1 eV of the Fermi level. Holes are made only in the metal and within about 5.5 Å of it, since in so small a cell a further one and its images can pull the oxide's conduction band down to the Fermi level. The defect has the lowest form that a search found near its site, from starts that were built by rule or proposed by learned potentials. It's named as it was built, and its bonds show what it became. Only a few of the added and near atoms have a hole. Most near ones were picked for a bond to an added atom or for the largest change of their potential in our DFT code, so they aren't typical. The Fermi level sets its charge. Its own images are removed by that model too, with the static permittivity and a charge that is fitted to the far atoms' levels. Each binding energy is calculated as a difference from the same line in a gas, and put on an absolute scale by the measured Mo 3d₅/₂ at 233.9 eV in Mo(C₅H₅)₂H₂ (as given in Wiebelhaus, Inorg. Chem.). A shift uses no measured value. Against measurements, this study's HSE06 values (r²SCAN's at metals) were off on average by 0.32 eV (28.4%) in 55 shifts of atoms at interfaces or defects (with the right sign in 50 of the 51 of 0.3 eV or more), 0.33 eV (12.1%) in 16 shifts between layers (with the right sign in 16 of the 16 of 0.3 eV or more) and 0.42 eV (42% of a typical shift of 1 eV) in 38 lines counted from another element's or from a metal's Fermi level. Our marks are 25% with nine right signs in ten for each of the first two groups, and 0.5 eV for the third. By those, the first misses. Without GeO₂'s values, whose miss led us to change Ge's PAW file, the first group was 0.29 eV (26.6%) off, and the first misses. 49 more measured values have no calculated one. A measured peak's assignment to a bonding is itself often inferred, and some were measured on another shell, as Ga's and Ge's 3d. As a test of the frozen core, HSE06's shifts between gas molecules were set against all-electron ΔSCF in PySCF: Mo 3d was, in one shift, 0.33 eV (7%) too large. Each value is one atom's, in one small model, and atoms of one bonding differ by a few tenths of an eV in a glass. The core is frozen but for the hole."], "members": [{"member": "H in place of O (built at O79), 1.8 Å into the monoclinic HfO₂(010) from the electrode's outer plane at interface 1: Mo62, 3.1 Å from the defect's centre, with bonds to ten Mo and one O", "note": "With the defect, H244 lies 2.7 Å from the site of O79, on which it was put.", "r²SCAN": -0.22, "LAK": -0.21, "PBEsol": -0.22}, {"member": "H in place of O (built at O79), 1.8 Å into the monoclinic HfO₂(010) from the electrode's outer plane at interface 1: Mo65, bonded to the added H, with bonds to ten Mo and one H", "note": "With the defect, H244 lies 2.7 Å from the site of O79, on which it was put.", "r²SCAN": 0.14, "LAK": 0.15, "PBEsol": 0.12}, {"member": "N in place of O (built at O79), 1.4 Å outside the electrode's outer plane at interface 1: Mo61, bonded to the added N, with bonds to nine Mo and one N", "r²SCAN": -0.09, "LAK": -0.07, "PBEsol": -0.11}], "agreement": {"margin": 0.1, "all methods": {"on_each_member's_sign": {"agree": 2, "disagree": 0, "too_close_to_tell": 1}, "on_each_pair's_order": {"agree": 3, "disagree": 0}}, "LAK against r²SCAN": {"on_each_member's_sign": {"agree": 2, "disagree": 0, "too_close_to_tell": 1}, "on_each_pair's_order": {"agree": 3, "disagree": 0}, "mean_difference": 0.0133, "mean_absolute_difference_as_percent_of_the_mean_size": 8.9, "mean_absolute_difference_in_changes_between_members_as_percent_of_their_mean_size": 2.8}, "PBEsol against r²SCAN": {"on_each_member's_sign": {"agree": 2, "disagree": 0, "too_close_to_tell": 1}, "on_each_pair's_order": {"agree": 3, "disagree": 0}, "mean_difference": -0.0133, "mean_absolute_difference_as_percent_of_the_mean_size": 8.9, "mean_absolute_difference_in_changes_between_members_as_percent_of_their_mean_size": 5.6}}}, {"quantity": "the change that the defect makes in an atom's O 1s binding energy, in eV", "methods_and_checks": ["XPS binding energies by ΔSCF in VASP 6.6.1, with plane waves to 420 eV and PAW potentials, in the meta-GGA r²SCAN, the meta-GGA LAK and the GGA PBEsol, each self-consistent. A binding energy is the total energy with one core electron taken from one atom, less the ground state's, with the atoms held. The valence electrons relax about the hole. The hole is spherical and has no spin, and the other core electrons are frozen, so there are no multiplets, spin–orbit splittings, satellites or widths. The structures were relaxed beforehand in our DFT code's r²SCAN. The runs have the one k-point (¼, ¼, 0), 0.2 eV of Gaussian smearing and no spin. The electron goes to the Fermi level, so the cell stays neutral. The hole's periodic images are removed by this study's own model of a Gaussian charge between grounded plates, with the oxide's calculated optical permittivity. The metal's electrons screen the hole, partly on its own atom, whose gain is counted in the bands within about 1 eV of the Fermi level. Holes are made only in the metal and within about 5.5 Å of it, since in so small a cell a further one and its images can pull the oxide's conduction band down to the Fermi level. The defect has the lowest form that a search found near its site, from starts that were built by rule or proposed by learned potentials. It's named as it was built, and its bonds show what it became. Only a few of the added and near atoms have a hole. Most near ones were picked for a bond to an added atom or for the largest change of their potential in our DFT code, so they aren't typical. The Fermi level sets its charge. Its own images are removed by that model too, with the static permittivity and a charge that is fitted to the far atoms' levels. Each binding energy is calculated as a difference from the same line in a gas, and put on an absolute scale by the measured O 1s at 539.9 eV in H₂O (as given in Huang, J. Chem. Theory Comput., 20, 7990, 2024). A shift uses no measured value. Against measurements, this study's HSE06 values (r²SCAN's at metals) were off on average by 0.32 eV (28.4%) in 55 shifts of atoms at interfaces or defects (with the right sign in 50 of the 51 of 0.3 eV or more), 0.33 eV (12.1%) in 16 shifts between layers (with the right sign in 16 of the 16 of 0.3 eV or more) and 0.42 eV (42% of a typical shift of 1 eV) in 38 lines counted from another element's or from a metal's Fermi level. Our marks are 25% with nine right signs in ten for each of the first two groups, and 0.5 eV for the third. By those, the first misses. Without GeO₂'s values, whose miss led us to change Ge's PAW file, the first group was 0.29 eV (26.6%) off, and the first misses. 49 more measured values have no calculated one. A measured peak's assignment to a bonding is itself often inferred, and some were measured on another shell, as Ga's and Ge's 3d. Of the shifts in the first two groups, O's 12 were 0.50 eV (32.1%) off. As a test of the frozen core, HSE06's shifts between gas molecules were set against all-electron ΔSCF in PySCF: O 1s was, on average over 15 shifts, 0.02 eV (1%) off. Each value is one atom's, in one small model, and atoms of one bonding differ by a few tenths of an eV in a glass. The core is frozen but for the hole."], "members": [{"member": "H in place of O (built at O79), 1.8 Å into the monoclinic HfO₂(010) from the electrode's outer plane at interface 1: O100, 2.4 Å from the defect's centre, with bonds to four Hf", "note": "With the defect, H244 lies 2.7 Å from the site of O79, on which it was put.", "r²SCAN": -0.13, "LAK": -0.13, "PBEsol": -0.12}, {"member": "N in place of O (built at O79), 1.4 Å outside the electrode's outer plane at interface 1: O81, 2.9 Å from the defect's centre, with bonds to two Hf and two Mo", "r²SCAN": 0.11, "LAK": 0.1, "PBEsol": 0.11}], "agreement": {"margin": 0.1, "all methods": {"on_each_member's_sign": {"agree": 1, "disagree": 0, "too_close_to_tell": 1}, "on_each_pair's_order": {"agree": 1, "disagree": 0}}, "LAK against r²SCAN": {"on_each_member's_sign": {"agree": 1, "disagree": 0, "too_close_to_tell": 1}, "on_each_pair's_order": {"agree": 1, "disagree": 0}, "mean_difference": -0.005, "mean_absolute_difference_as_percent_of_the_mean_size": 4.2, "mean_absolute_difference_in_changes_between_members_as_percent_of_their_mean_size": 4.2}, "PBEsol against r²SCAN": {"on_each_member's_sign": {"agree": 2, "disagree": 0}, "on_each_pair's_order": {"agree": 1, "disagree": 0}, "mean_difference": 0.005, "mean_absolute_difference_as_percent_of_the_mean_size": 4.2, "mean_absolute_difference_in_changes_between_members_as_percent_of_their_mean_size": 4.2}}}]}